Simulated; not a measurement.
{"material": "amorphous Si oxynitride with 66% N", "nominal_atomic_percent": {"N": 39.64, "O": 20.42, "Si": 39.94}, "how_its_cells_were_made": "The learned potential PET-MAD-S 1.6 cooled 6 melts of about 99 atoms (starting temperature 3800 to 4400 K) at 83 to 98 K/ps, with its pressure corrected to DFT's, to 45% of their starting temperature, and then to 300 K in a few ps. VASP, in r²SCAN+rVV10 without spin, then relaxed each glass's atoms and volume at 0 K. Springs kept the hot anions from pairing. So fast a quench leaves more disorder than a real glass has, and the composition may really crystallise or unmix.", "cell": "Number 5 of 6. One cell's values scatter about the glass's.", "atoms_in_the_cell": {"N": 40, "O": 20, "Si": 40}, "structure": {"method": "A learned potential's quench, last relaxed in r²SCAN+rVV10 by our DFT code.", "cubic_cell_side_angstrom": 10.487, "positions_angstrom": {"N": [[7.91, 5.09, 6.76], [7.27, 0.71, 9.01], [9.54, 0.77, 0.15], [6.93, 6.97, 0.46], [5.38, 0.16, 2.89], [3.75, 9.76, 0.53], [8.11, 0.81, 2.96], [0.88, 2.03, 5.57], [6.34, 2.74, 3.59], [2.51, 5.49, 2.59], [6.26, 3.2, 8.84], [5.88, 5.73, 2.97], [2.48, 4.28, 5.31], [7.24, 8.2, 2.81], [4.42, 0.71, 8.49], [0.14, 5.76, 5.19], [1.52, 7.19, 1.13], [0.89, 8.29, 7.54], [3.1, 0.87, 2.73], [1.34, 4.55, 10.25], [9.35, 9.64, 8.51], [2.04, 5.79, 7.51], [1.61, 3.25, 8.0], [5.71, 5.92, 8.2], [4.09, 3.36, 3.32], [1.99, 0.16, 7.32], [5.68, 4.67, 0.35], [7.27, 9.93, 1.08], [3.01, 8.3, 8.74], [6.3, 7.26, 5.46], [9.51, 8.46, 0.73], [4.23, 7.04, 0.85], [9.77, 10.1, 5.97], [7.07, 9.72, 6.89], [4.35, 9.58, 5.87], [7.85, 2.44, 0.53], [3.5, 8.42, 3.14], [10.01, 5.25, 7.93], [2.72, 7.3, 5.69], [1.8, 9.93, 4.7]], "O": [[8.12, 4.78, 9.7], [8.35, 6.03, 3.99], [5.14, 1.58, 0.16], [7.9, 1.59, 5.53], [1.1, 9.79, 9.9], [10.31, 7.68, 3.25], [3.72, 3.99, 9.18], [7.67, 7.96, 8.68], [7.01, 9.78, 4.64], [1.27, 3.33, 3.14], [0.24, 1.07, 3.25], [2.53, 1.81, 10.3], [9.06, 7.53, 6.46], [5.44, 8.41, 9.33], [1.14, 9.6, 2.04], [9.21, 3.1, 3.93], [5.56, 4.72, 5.45], [10.3, 5.33, 2.21], [3.54, 1.94, 6.23], [9.05, 2.74, 8.39]], "Si": [[1.59, 0.19, 3.15], [6.32, 5.76, 6.48], [5.52, 4.22, 3.86], [2.61, 4.11, 3.59], [3.67, 0.45, 6.95], [1.82, 5.77, 5.77], [6.01, 8.96, 5.8], [2.16, 2.9, 6.37], [9.94, 6.14, 3.63], [9.41, 5.94, 6.46], [0.34, 8.22, 1.79], [8.11, 0.02, 5.77], [0.23, 2.47, 4.03], [7.87, 2.15, 3.98], [3.96, 9.92, 2.26], [1.2, 5.47, 1.3], [3.8, 0.78, 10.17], [8.59, 1.71, 9.56], [7.64, 9.62, 8.46], [3.07, 8.76, 4.84], [9.86, 8.77, 7.1], [8.2, 0.89, 1.27], [0.9, 0.31, 5.9], [7.05, 3.75, 10.39], [4.04, 8.31, 10.13], [5.2, 4.52, 9.14], [4.72, 1.76, 3.16], [2.34, 3.23, 9.56], [7.79, 8.31, 1.16], [2.36, 7.41, 7.43], [8.6, 4.33, 8.2], [1.03, 4.84, 8.47], [6.96, 9.95, 2.87], [5.68, 6.11, 1.27], [5.82, 1.56, 9.1], [3.01, 7.08, 2.07], [1.72, 9.42, 8.48], [6.93, 6.86, 3.82], [9.98, 9.72, 10.1], [6.46, 7.14, 9.28]]}}, "density": {"method": "The volume that VASP's r²SCAN+rVV10 gave after the learned potential's quench.", "known_error": "It was 4% from the measured density (root mean square) in 45 oxide glasses and dense films.", "g_per_cm3": 2.89}, "thermal_conductivity": {"method": "Calculated by the harmonic theory of Allen and Feldman, in r²SCAN+rVV10 without spin, by our plane-wave PAW DFT code. That relaxed the cell's atoms again at its volume, to 0.003 eV/Å, and found its force constants by perturbation theory, at 500 eV and Γ. They were interpolated to 4×4×4 wavevectors, with the long-ranged forces of the Born charges. A mode's diffusivity sums its couplings to the others by the heat flux, and we gave that sum's delta function a Gaussian's standard deviation of 1.8 meV, which is four spacings of the lower half of the modes. The modes have Bose–Einstein statistics, and the structure is frozen at every temperature. Anharmonicity, the long free paths of sound waves, any electrons' heat and a film's interfaces are left out.", "known_error": "It usually reads low, and it failed its check on films. For about 55 bulk oxide glasses at room temperature, it gave a median 0.8 of the measured value, and 0.65 to 1.1 for eight in ten. About a quarter of those were measured as diffusivities, which we multiplied by our own heat capacities. For 19 oxide and nitride films the median was 0.8 too, but that range was 0.5 to 1.6, and it predicted the changes between one laboratory's films no better than assuming none. In–Zn and In–Ga–Zn oxides read 0.45 to 0.75, and no oxide of Hf or Zr could be checked. Other temperatures are nearly unchecked, and the cold values can be much lower still, as Si₃N₄'s was at 100 K.", "cautions": ["Some of these results are doubtful; see the notes after them."], "at_300_k_w_per_m_k": 1.24, "along_x_y_and_z_at_300_k_w_per_m_k": [1.18, 1.36, 1.18], "by_temperature_w_per_m_k": {"100 K": 0.459, "150 K": 0.733, "200 K": 0.948, "250 K": 1.11, "300 K": 1.24, "400 K": 1.41, "500 K": 1.52, "600 K": 1.59}, "notes_on_the_results": {"cautions": ["In this cell, halving or doubling the Gaussian changes the value at 100 K by 15%."]}}, "dielectric_response": {"method": "Perturbation theory in r²SCAN+rVV10 by our DFT code, on a shifted 2×2×2 mesh, with the ions' part from the harmonic modes at Γ. One soft mode can dominate that part in a cell.", "known_error": "These weren't themselves checked against measurements. In 356 oxide cells both constants were a median 2% above those of a method in VASP, whose static constant erred by about 25% against measured oxides. That one was 1.6 to 1.8 times too high for five of nine films with much La or Zr, and only 0.4 to 0.6 of the four highest measured constants, those of Nb₂O₅, SrTa₂O₆, LaLuO₃ and a bismuth borate.", "electronic_dielectric_constant": 3.47, "static_dielectric_constant": 6.67, "mean_born_charges_e": {"N": -2.29, "O": -1.9, "Si": 3.23}}, "run_times": ["r²SCAN+rVV10 relaxation, perturbation theory with a field and Allen–Feldman sums in our DFT code (100 atoms): 321 s on 16 vCPUs (AMD EPYC)."]}